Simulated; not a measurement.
{"formula": "Ba4TiBi4", "space_group": "P-43n", "property": "relaxed structure and formation energy", "method": {"name": "r²SCAN+rVV10", "program": "our DFT code"}, "notes": ["A learned potential took the relaxation's first steps, and DFT finished it. No distortion of lower symmetry was looked for, except any that an order of spins or orbitals brings, so the crystal may be unstable against one.", "The values with spin–orbit coupling rest on a further run, with no atom moved. All the others leave it out. In our tests on six compounds, our DFT code and VASP differed by 0.01 eV per atom on average in the coupling's effect on the formation energy.", "The hull is built from a list of measured and predicted phases of these elements, in the same method. Most of those were relaxed by a learned potential and then loosely by DFT, which in a few left the potential's cell as it was.", "In our tests the cohesive energies of 22 transition metals missed by 0.4 eV per atom on average, and a compound carries its elements' errors in proportion.", "Without spin–orbit coupling, which lowers free atoms of Tl, Pb, Bi and Po, the cohesive energy is too high.", "A label such as Ba1 counts that element's sites, in the structure's order.", "Our list of phases has no other structure of this formula, so none was compared.", "Without spin–orbit coupling, the gap in r²SCAN+rVV10 of a compound of Pb, Bi or Po can be far wider than the real one, as it is in PbTe and Bi₂Te₃.", "With spin–orbit coupling a gap in r²SCAN+rVV10 is usually too narrow, so it needn't be nearer the real one than the gap without."], "caution": "Some of these results are doubtful; see the notes after them.", "structure": {"cell": {"a": 14.449}, "sites": [["Ba", "8e", 0.1452, 0.1452, 0.1452], ["Ba", "24i", 0.0974, 0.3546, 0.8639], ["Ti", "2a", 0, 0, 0], ["Ti", "6c", 0.25, 0.5, 0], ["Bi", "8e", 0.3909, 0.3909, 0.3909], ["Bi", "24i", 0.1084, 0.355, 0.6142]], "relaxed_in": "r²SCAN+rVV10", "before_relaxation": {"source": "a guess, made by putting other elements into another crystal's structure, and relaxing or resizing it with learned potentials", "space_group": "P-43n", "cell": {"a": 14.571}, "sites": [["Ba", "8e", 0.1454, 0.1454, 0.1454], ["Ba", "24i", 0.0979, 0.3551, 0.8657], ["Ti", "2a", 0, 0, 0], ["Ti", "6c", 0.25, 0.5, 0], ["Bi", "8e", 0.391, 0.391, 0.391], ["Bi", "24i", 0.1069, 0.3548, 0.6159]]}}, "values": {"formation_energy_eV_per_atom": -1.008, "energy_above_hull_meV_per_atom": 5, "cohesive_energy_eV_per_atom": 3.68, "band_gap_eV": 1.09, "gap_is_direct": true, "least_direct_gap_eV": 1.09, "density_g_per_cm3": 6.31, "volume_Å3_per_atom": 41.9, "magnetic_order": "none", "formation_energy_with_spin_orbit_eV_per_atom": -0.994, "band_gap_with_spin_orbit_eV": 0.72, "least_direct_gap_with_spin_orbit_eV": 0.72, "dimensions_of_bonding": 3, "is_polar": false, "nearest_neighbours_Å": {"Ti–Bi": 2.73, "Ba–Bi": 3.56}, "neighbours": {"Ba1": "6 Bi (3 at 3.59 and 3 at 3.75 Å) and 1 Ti at 3.64 Å", "Ba2": "6 Bi at 3.56 to 3.77 Å and 1 Ti at 3.62 Å", "Ti1": "4 Bi at 2.73 Å and 4 Ba at 3.64 Å", "Ti2": "4 Bi at 2.73 Å and 4 Ba at 3.62 Å", "Bi1": "1 Ti at 2.73 Å and 6 Ba (3 at 3.57 and 3 at 3.75 Å)", "Bi2": "1 Ti at 2.73 Å and 6 Ba at 3.56 to 3.77 Å"}, "lowest_mixture_of_other_formulas": [{"formula": "Ba5Bi4", "space_group": "Cmce", "share_of_atoms": 0.758, "formation_energy_eV_per_atom": -1.187, "structure_is_by_analogy": true}, {"formula": "BaTi3Bi4", "space_group": "Fmmm", "share_of_atoms": 0.189, "formation_energy_eV_per_atom": -0.548, "structure_is_by_analogy": true}, {"formula": "Ti3Bi", "space_group": "C2/m", "share_of_atoms": 0.054, "formation_energy_eV_per_atom": -0.211, "structure_is_from": "our own calculations"}], "energy_above_that_mixture_meV_per_atom": 5}, "notes_on_the_results": {"notes": ["The formation energy is relative to bcc Ba, ω-Ti (lower in r²SCAN+rVV10 than its usual form) and rhombohedral Bi.", "The relaxed crystal is itself among the listed phases, one built by analogy with a form of Ba₄TiAs₄.", "No moments survive from a start with parallel spins.", "The band gap is direct, at Γ.", "Its band edges weren't searched for again with spin–orbit coupling, so its gap with that may be too wide."], "on_the_method": {"known_error": "On compounds with a large volume per atom in our tests, it missed measured formation enthalpies by 0.06 eV per atom and volumes by 1.7% on average. Its competing phases and elements may have used any of our builds. Put on one zero, their energies agreed within 0.13 meV per atom in nine of ten, but about one magnetic run in fifty ended in another state."}}, "run_times": {"relaxation_and_ground_state": ["The learned potential PET-MAD, first guess at the structure, which DFT may not use (72 atoms): 12 s on 4 vCPUs (AMD EPYC).", "Our DFT code, r²SCAN+rVV10 single point, 2 runs (72 atoms, 4 k-points): 12 s and 91 s (spin-polarised) on 16 vCPUs.", "Our DFT code, r²SCAN+rVV10 relaxation, 2 runs (72 atoms): 30 s (3×3×3 k-mesh, 2 steps) and 78 s (4 k-points, 5 steps) on 16 vCPUs.", "Our DFT code, r²SCAN+rVV10 single point with band energies, 2 runs (72 atoms, 4 k-points): 2.2 min (bands at 8 k-points) and 3.2 min (bands at 20 k-points) on 16 vCPUs (Intel Xeon).", "Our DFT code, r²SCAN+rVV10+SOC single point with band energies (72 atoms, 4 k-points, bands at 5 k-points): 2.4 min on 16 vCPUs (AMD EPYC).", "Together these used 3.0 vCPU-hours."]}}